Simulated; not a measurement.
{"formula": "Cd2SbP2I", "space_group": "C2/c", "property": "relaxed structure and formation energy", "method": {"name": "r²SCAN+rVV10", "program": "dft"}, "notes": ["A learned potential took the relaxation's first steps, and DFT finished it. No distortion of lower symmetry was looked for, except any that an order of spins or orbitals brings, so the crystal may be unstable against one.", "The values with spin–orbit coupling rest on a further run, with no atom moved. All the others leave it out.", "The hull is built from a list of measured and predicted phases of these elements, in the same method. Most of those were relaxed by a learned potential and then loosely by DFT, which in a few left the potential's cell as it was.", "Our list of phases has no other structure of this formula, so none was compared.", "The gap in r²SCAN+rVV10 is typically 20 to 30% too narrow, by our tests."], "structure": {"cell": {"a": 8.691, "b": 9.681, "c": 7.816, "beta": 99.12}, "sites": [["Cd", "8f", 0.2274, 0.1338, 0.2853], ["Sb", "4e", 0, 0.7793, 0.25], ["P", "8f", 0.1102, 0.0432, 0.974], ["I", "4e", 0, 0.3696, 0.25]], "relaxed_in": "r²SCAN+rVV10", "before_relaxation": {"source": "a calculated one, made by putting other elements into a structure from the Materials Project or the Crystallography Open Database and relaxing it with the learned potential PET-OMat", "space_group": "C2/c", "cell": {"a": 8.834, "b": 9.804, "c": 7.966, "beta": 98.89}, "sites": [["Cd", "8f", 0.2248, 0.1321, 0.2809], ["Sb", "4e", 0, 0.7774, 0.25], ["P", "8f", 0.108, 0.0433, 0.9718], ["I", "4e", 0, 0.3686, 0.25]]}}, "values": {"formation_energy_eV_per_atom": -0.276, "energy_above_hull_meV_per_atom": 14, "cohesive_energy_eV_per_atom": 2.61, "band_gap_eV": 1.6, "gap_is_direct": false, "least_direct_gap_eV": 1.89, "density_g_per_cm3": 5.48, "volume_Å3_per_atom": 27.05, "magnetic_order": "none", "formation_energy_with_spin_orbit_eV_per_atom": -0.271, "band_gap_with_spin_orbit_eV": 1.6, "least_direct_gap_with_spin_orbit_eV": 1.89, "dimensions_of_bonding": 3, "is_polar": false, "nearest_neighbours_Å": {"P–P": 2.19, "Sb–P": 2.53, "Cd–P": 2.57, "Cd–I": 3.0}, "neighbours": {"Cd": "2 P at 2.57 and 2.63 Å, 1 Sb at 2.81 Å and 2 I at 3.00 and 3.53 Å [CdP₂I₂, with angles of 82 to 170°; 1 more I at 4.01 Å]", "Sb": "2 P at 2.53 Å (94° apart) and 2 Cd at 2.81 Å [2 more P at 3.57 Å]", "P": "1 P at 2.19 Å, 1 Sb at 2.53 Å and 2 Cd at 2.57 and 2.63 Å", "I": "4 Cd (2 at 3.00 and 2 at 3.53 Å, the nearest two 81° apart)"}, "shortest_distances_of_other_pairs_Å": {"Cd–Cd": 3.9}, "lowest_mixture_of_other_formulas": [{"formula": "Cd2P3I", "space_group": "C2/c", "share_of_atoms": 0.667, "formation_energy_eV_per_atom": -0.325, "structure_is_from": "the Materials Project"}, {"formula": "Cd4Sb2I3", "space_group": "Pa-3", "share_of_atoms": 0.167, "formation_energy_eV_per_atom": -0.403, "structure_is_from": "the Materials Project"}, {"formula": "Sb", "share_of_atoms": 0.093}, {"formula": "CdSb", "space_group": "Pbca", "share_of_atoms": 0.074, "formation_energy_eV_per_atom": -0.082, "structure_is_from": "the Materials Project"}], "energy_above_that_mixture_meV_per_atom": 14}, "notes_on_the_results": {"notes": ["Through its 2 P and 2 I, Cd shares corners with 8 Cd (Cd–I/P–Cd 81 to 170°). That count leaves out Sb.", "The formation energy is relative to hcp Cd, rhombohedral Sb, black P (measured enthalpies usually start from red P or else from white P, which lies higher) and solid I₂.", "No moments survive from a start with parallel spins.", "The band gap is indirect, from a point near k = (0.8, 0.06, −0.19) to a point near k = (0, 0.5, 0). The least direct gap lies at a point near k = (0.46, 0, 0.24). Here k is in the reciprocal axes of the conventional cell."], "on_the_method": {"known_error": "On compounds with a large volume per atom in our tests, it missed measured formation enthalpies by 0.06 eV per atom and volumes by 1.7% on average. Its competing phases and elements may have used any of our builds. Put on one zero, their energies agreed within 0.13 meV per atom in nine of ten, but about one magnetic run in fifty ended in another state."}}, "run_times": {"relaxation_and_ground_state": ["r²SCAN+rVV10 single point, 2 runs (12 atoms): 11 s (18 k-points) and 26 s (32 k-points, spin-polarised) on 4 vCPUs (Intel Xeon).", "r²SCAN+rVV10 single point (12 atoms, 147 k-points): 13 s on 16 vCPUs (Intel Xeon).", "r²SCAN+rVV10 relaxation (12 atoms, 32 k-points, 8 steps): 14 s on 16 vCPUs (Intel Xeon).", "r²SCAN+rVV10 single point with band energies, 3 runs (12 atoms, 32 k-points): from 4 s (bands at 29 k-points) to 28 s (bands at 86 k-points) on 16 vCPUs, summing to 45 s.", "r²SCAN+rVV10+SOC single point with band energies (12 atoms, 18 k-points, bands at 14 k-points): 17 s on 16 vCPUs (Intel Xeon).", "Together these used 26 vCPU-minutes."]}}